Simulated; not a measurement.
{"formula": "ZrFe2", "space_group": "P6_3/mmc", "property": "Bader charges", "method": {"name": "r²SCAN, with Bader's analysis of the density", "program": "our DFT code", "known_error": "In our tests on over 100 crystals, our DFT code's and VASP's mean charges of an element differed by 0.01 e in the median, and by about 0.3 e at most, in perchlorates, where our DFT code's match a calculation with all the electrons."}, "notes": ["A Bader charge is not an oxidation state: in a salt it's usually smaller, and in an alloy it also counts how the atoms share the space.", "Our own script averages the atoms' charges, and gives any maximum of the density on a bond between two like atoms of a non-metal or metalloid to those atoms.", "Electrons between the atoms, as in an electride, count as an atom's unless the density has a maximum there.", "The remaining notes are on the crystal's structure and ground state.", "A crystal with this formula and space group has been made, but this one began from another, predicted structure, and needn't have the same arrangement of atoms.", "r²SCAN can give a metal moments that are too large, or that the real one lacks, and can choose the wrong order."], "values": {"mean_charges_e": {"Zr": 1.32, "Fe": -0.66}, "mean_basin_volumes_Å3": {"Zr": 14.6, "Fe": 15.2}}, "structure": {"cell": {"a": 5.036, "c": 8.194}, "sites": [["Zr", "4f", "1/3", "2/3", 0.061], ["Fe", "2a", 0, 0, 0], ["Fe", "6h", 0.8329, 0.6658, 0.25]], "relaxed_in": "r²SCAN", "starting_structure": "a calculated one from the Alexandria database"}, "ground_state": {"method": "r²SCAN", "program": "our DFT code", "energy_above_hull_meV_per_atom": 0, "magnetic_order": "ferrimagnetic"}, "run_times": {"this_property": ["Our DFT code, r²SCAN single point with Bader charges (12 atoms, 600 k-points, spin-polarised): 26 s on 16 vCPUs (Intel Xeon)."]}}